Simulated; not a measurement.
{"film": "amorphous GeSe", "guest": "Rh", "charge": "0", "method": "Plane-wave PAW DFT in our DFT code, at Γ, in fixed periodic cells with one added atom of the guest. Many starts were proposed by a learned potential, and r²SCAN found every structure here, with a cutoff of 330 eV, coarse grids and a held total spin. Energies are single points at those structures, with a free spin and the program's search for lower electronic states, in r²SCAN, r²SCAN+rVV10 and PBEsol at 570 eV, and in HSE06 and DD-PBE0 at 510 eV. (The cutoffs are smooth, and the program's warnings quote their upper ends, 10% higher.) Another method may prefer another site, spin or path than r²SCAN's. DD-PBE0 is PBE0 with 1/ε∞ of exact exchange, here 0.11. A full shell with a wide gap was tested for a magnetic state only in r²SCAN. There is no spin–orbit coupling, and no thermal or zero-point term. A cell's highest filled and lowest empty Kohn–Sham levels are given where they lie at the guest, shifted for its images, which can put them outside the gap.", "cells": "The film is modelled by 6 periodic cells, with no surface, which were chosen from 10 for a low energy and a wide gap. First a learned NEP potential quenched them from the melt at a median rate of about 0.5 K/ps under 0.3 GPa, and the learned PET-MAD-S 1.6 annealed those. r²SCAN, in an earlier build of our DFT code, then aged each by keeping whichever of over 100 local disturbances lowered it, and r²SCAN+rVV10 relaxed it to zero stress. This record uses 2 of them.", "check_against_measurements": "This film and charge haven't been checked. In the method's main check, which it missed, singly charged ions' barriers in SiO₂ and As₂Se₃ were about a quarter too low. Six looser comparisons were from 56% too low to 31% too high, and four disputed or doubtful measurements were missed by factors of 2 to 9.", "known_errors": "Cells' barriers scatter by a median 21% of their mean. A missed chain leaves a barrier too high, and a missed site too low. Searched twice as hard from another seed, 11 barriers under 2.8 eV moved by a mean of 7% (37% at worst). Higher ones are usually too high: 11 moved by a mean of 12% (39% at worst), mostly downwards. The RPA, at r²SCAN's structures, differed from 113 full shells' barriers by a mean of 4%, and VASP's r²SCAN from 14 barriers by 1%. In cells four times as large, 9 barriers at charge +1 moved by a mean of 1.4%, and 3 other saddles weren't found again. Real films have rarer and deeper traps, and other defects, than a few small cells do.", "film_alone": {"atoms_in_a_cell": {"Ge": 52, "Se": 52}, "density_g_per_cm3": 4.72, "r²SCAN_permittivity_at_Γ_as_a_median_of_three_cells": {"static": 15.19, "optical": 8.98}, "gap_at_Γ_eV": {"r²SCAN": 0.98, "r²SCAN+rVV10": 0.97, "PBEsol": 0.78, "HSE06": 1.33, "DD-PBE0": 1.3}}, "definitions": "A cell's barrier is the highest top on the lowest chain of hops found that takes the guest from its lowest site to a site at least 10 Å away, and counts from the lowest site. The search, in r²SCAN, pulled the guest from the low sites in many directions, ran elastic bands between some of them, converged the saddles that mattered, and relaxed to both sides of each. The other methods were run only at the first site and r²SCAN's one or two highest tops, so they can miss their own highest. It's that atom's own barrier, with no field and no other defect. The charge is the whole cell's, and the barrier has no correction for its images. The film's strain energy is that of its atoms as they stand, with the guest taken away, over the untouched film. Its lasting change compares the last site with the first, each emptied and relaxed. Two of the film's atoms count as bonded up to 0.33 Å over their covalent radii's sum, unless both are Si, Ge, B or P and they share two or more N, O or C neighbours. A bond is listed as broken or made only if their distance also changes by over 0.5 Å, and a metal's contacts with metals, Si or Ge aren't listed.", "this_charge's_mean_energy_over_the_stablest_at_mid-gap_eV": {"r²SCAN": 0.0, "HSE06": 0.05}, "mean_barrier_eV": {"r²SCAN": 2.01, "r²SCAN+rVV10": 1.98, "PBEsol": 1.58, "HSE06": 2.07, "DD-PBE0": 1.79}, "methods_spread_percent_of_r²SCAN's": 24, "methods_agree_on_the_cells'_order": false, "rates": {"about": "log₁₀ of the rate a second of such a move, from each method's mean barrier, with an assumed prefactor of 10¹³ a second, no field, and the film and the charge unchanged. An error of 0.2 eV is 1.5 powers of ten at 400 °C.", "100 °C": {"r²SCAN": -14.1, "r²SCAN+rVV10": -13.7, "PBEsol": -8.3, "HSE06": -15.0, "DD-PBE0": -11.2, "r²SCAN's_slowest_and_fastest_cells": [-15.6, -12.6]}, "400 °C": {"r²SCAN": -2.0, "r²SCAN+rVV10": -1.8, "PBEsol": 1.2, "HSE06": -2.5, "DD-PBE0": -0.4, "r²SCAN's_slowest_and_fastest_cells": [-2.9, -1.2]}}, "by_cell": {"cell 1": {"search": "105 pulls and 5 bands met 120 sites and 12 converged saddles, in 6,468 force calls, of which the last 4,108 gained little or nothing.", "barrier_eV": {"r²SCAN": 2.12, "r²SCAN+rVV10": 2.07, "PBEsol": 1.49, "HSE06": 2.24, "DD-PBE0": 1.88}, "r²SCAN": {"lowest_site": {"film's_bonds_changed": {"broken": {"Ge–Se": 3, "Ge–Ge": 1}, "made": {"Ge–Se": 2}}, "neighbours_Å": "Ge 2.39, Ge 2.45, Ge 2.46, Se 2.47, Se 2.54, Se 2.59", "guest's_Bader_charge_e": -0.11, "cell's_moment_μB": 1.0, "guest's_Hirshfeld_moment_μB": 0.15, "film's_strain_energy_eV": 1.97, "atoms_within_3.6_Å_of_the_guest_xyz": "Ge -1.37 1.94 -0.27; Ge -1.91 -1.51 0.32; Ge 1.90 1.57 0.06; Se 0.12 0.15 2.47; Se 0.19 -0.04 -2.53; Se 1.51 -2.09 -0.20"}, "highest_top": {"distance_from_the_lowest_site_Å": 6.6, "film's_bonds_changed_since_then": {"broken": {"Ge–Se": 2}, "made": {"Ge–Se": 4, "Ge–Ge": 1}}, "neighbours_Å": "Ge 2.41, Ge 2.43, Ge 2.48, Se 2.50, Ge 2.63, Se 2.98, Ge 2.99", "guest's_Bader_charge_e": -0.36, "cell's_moment_μB": 1.0, "film's_strain_energy_eV": 2.74, "atoms_within_3.6_Å_of_the_guest_xyz": "Ge 0.40 -1.54 -1.81; Ge -1.57 -1.78 0.49; Ge 2.30 -0.77 0.49; Se -1.94 1.44 -0.63; Ge 1.15 2.36 0.26; Se 2.37 1.04 -1.48; Ge -0.46 1.41 2.60"}, "hops": [{"top_eV": 1.81, "neighbours_at_the_top_Å": "Ge 2.29, Ge 2.34, Se 2.47, Se 2.65", "next_site_eV": 1.26, "neighbours_there_Å": "Ge 2.25, Ge 2.40, Ge 2.46, Se 2.50, Se 2.55", "guest_moves_Å": 3.5, "film's_largest_move_Å": 1.5, "lesser_sites_passed": 3}, {"top_eV": 1.57, "neighbours_at_the_top_Å": "Ge 2.27, Ge 2.40, Se 2.46, Se 2.48", "next_site_eV": 1.11, "neighbours_there_Å": "Ge 2.37, Ge 2.40, Se 2.55, Ge 2.58, Se 2.63", "guest_moves_Å": 1.6, "film's_largest_move_Å": 1.0}, {"top_eV": 2.12, "neighbours_at_the_top_Å": "Ge 2.41, Ge 2.43, Ge 2.48, Se 2.50, Ge 2.63, Se 2.98, Ge 2.99", "next_site_eV": 1.51, "neighbours_there_Å": "Ge 2.30, Ge 2.34, Ge 2.44, Se 2.50, Se 2.60", "guest_moves_Å": 3.3, "film's_largest_move_Å": 1.1, "lesser_sites_passed": 2}, {"top_eV": 1.86, "neighbours_at_the_top_Å": "Ge 2.35, Ge 2.36, Se 2.42, Ge 2.52, Se 2.62, Ge 2.86", "next_site_eV": 1.12, "neighbours_there_Å": "Ge 2.35, Ge 2.36, Se 2.47, Ge 2.55, Ge 2.56, Se 2.63", "guest_moves_Å": 0.4, "film's_largest_move_Å": 1.0}, {"top_eV": 1.48, "neighbours_at_the_top_Å": "Ge 2.35, Ge 2.37, Se 2.44, Ge 2.45, Se 2.55", "next_site_eV": 1.16, "neighbours_there_Å": "Ge 2.34, Ge 2.37, Se 2.43, Ge 2.44, Se 2.59", "guest_moves_Å": 0.2, "film's_largest_move_Å": 1.7}, {"top_eV": 1.88, "neighbours_at_the_top_Å": "Ge 2.33, Ge 2.35, Ge 2.39, Se 2.39, Se 2.59", "next_site_eV": 0.84, "neighbours_there_Å": "Ge 2.41, Ge 2.43, Se 2.50, Ge 2.51, Se 2.59, Se 2.76", "guest_moves_Å": 3.6, "film's_largest_move_Å": 2.8, "lesser_sites_passed": 2}], "film's_bonds_changed_at_the_end": {"broken": {"Ge–Ge": 1, "Ge–Se": 3}, "made": {"Ge–Se": 3, "Ge–Ge": 1}}, "lasting_change_in_the_film_eV": 0.26}}, "cell 2": {"search": "170 pulls and 10 bands met 147 sites and 18 converged saddles, in 8,731 force calls, of which the last 4,453 gained little or nothing.", "barrier_eV": {"r²SCAN": 1.89, "r²SCAN+rVV10": 1.89, "PBEsol": 1.66, "HSE06": 1.89, "DD-PBE0": 1.71}, "r²SCAN": {"lowest_site": {"film's_bonds_changed": {"broken": {"Ge–Se": 2}, "made": {"Ge–Se": 1}}, "neighbours_Å": "Ge 2.34, Ge 2.42, Ge 2.43, Se 2.59, Se 2.62, Se 2.63", "guest's_Bader_charge_e": -0.24, "cell's_moment_μB": 1.0, "guest's_Hirshfeld_moment_μB": 0.12, "film's_strain_energy_eV": 1.34, "atoms_within_3.6_Å_of_the_guest_xyz": "Ge -0.05 1.63 -1.68; Ge 1.42 -1.04 -1.66; Ge 1.92 1.09 1.01; Se 0.04 -1.58 2.05; Se -2.01 -1.25 -1.11; Se -1.37 1.70 1.46"}, "highest_top": {"distance_from_the_lowest_site_Å": 4.4, "film's_bonds_changed_since_then": {"broken": {"Ge–Se": 5, "Ge–Ge": 1}, "made": {"Ge–Se": 4}}, "neighbours_Å": "Ge 2.40, Se 2.41, Se 2.48, Ge 2.48, Se 2.50", "guest's_Bader_charge_e": -0.08, "cell's_moment_μB": 1.0, "guest's_Hirshfeld_moment_μB": 0.55, "lowest_empty_level": {"over_the_film's_valence_edge_eV": 0.83, "share_on_the_guest": 0.36}, "film's_strain_energy_eV": 0.92, "atoms_within_3.6_Å_of_the_guest_xyz": "Ge -0.60 -1.43 -1.83; Se 2.35 0.39 0.36; Se -1.91 -1.02 1.20; Ge 0.25 2.29 0.93; Se -0.75 1.63 -1.75; Ge -0.24 -2.60 1.88; Se 0.72 -3.23 -0.34"}, "hops": [{"top_eV": 1.41, "neighbours_at_the_top_Å": "Ge 2.33, Ge 2.37, Se 2.48, Se 2.63, Se 2.66, Ge 3.21", "next_site_eV": 0.66, "neighbours_there_Å": "Ge 2.38, Ge 2.42, Se 2.45, Ge 2.48, Se 2.59, Se 2.84", "guest_moves_Å": 1.6, "film's_largest_move_Å": 1.5, "lesser_sites_passed": 1}, {"top_eV": 1.73, "top_is": "the highest point of a pull or a band, as no saddle converged", "neighbours_at_the_top_Å": "Ge 2.44, Se 2.44, Ge 2.46, Ge 2.51, Se 2.52, Ge 2.86", "next_site_eV": 1.01, "neighbours_there_Å": "Ge 2.38, Ge 2.43, Ge 2.50, Se 2.52, Se 2.56, Ge 2.75", "guest_moves_Å": 0.8, "film's_largest_move_Å": 0.8}, {"top_eV": 1.5, "neighbours_at_the_top_Å": "Ge 2.34, Se 2.47, Se 2.53, Ge 2.54, Ge 2.67", "next_site_eV": 0.84, "neighbours_there_Å": "Ge 2.46, Se 2.47, Se 2.52, Ge 2.52, Ge 2.58, Se 2.61, Ge 2.70", "guest_moves_Å": 2.0, "film's_largest_move_Å": 0.9, "lesser_sites_passed": 1}, {"top_eV": 1.89, "neighbours_at_the_top_Å": "Ge 2.40, Se 2.41, Se 2.48, Ge 2.48, Se 2.50", "next_site_eV": 1.06, "neighbours_there_Å": "Ge 2.41, Ge 2.43, Ge 2.52, Se 2.55, Se 2.56, Se 2.56", "guest_moves_Å": 3.7, "film's_largest_move_Å": 1.2, "lesser_sites_passed": 6}, {"top_eV": 1.71, "neighbours_at_the_top_Å": "Ge 2.41, Se 2.42, Ge 2.44, Se 2.46, Ge 2.90", "next_site_eV": 1.18, "neighbours_there_Å": "Ge 2.38, Se 2.44, Ge 2.44, Se 2.51, Se 2.57", "guest_moves_Å": 1.3, "film's_largest_move_Å": 1.4, "lesser_sites_passed": 2}, {"top_eV": 1.68, "neighbours_at_the_top_Å": "Ge 2.40, Ge 2.44, Se 2.47, Se 2.60, Se 2.72", "next_site_eV": 1.09, "neighbours_there_Å": "Ge 2.40, Ge 2.41, Se 2.49, Se 2.51, Se 2.67", "guest_moves_Å": 2.5, "film's_largest_move_Å": 0.8, "lesser_sites_passed": 1}], "film's_bonds_changed_at_the_end": {"broken": {"Ge–Se": 4}, "made": {"Ge–Se": 4}}, "lasting_change_in_the_film_eV": -0.24}}}, "doubts": ["Some of these results are doubtful; see the notes after them."], "notes_on_the_results": {"doubts": ["At the highest top in cell 1, in PBEsol, a hole lies in the film, or in a new bond between its anions.", "At the highest top in cell 1, in r²SCAN, r²SCAN+rVV10, HSE06 and DD-PBE0, much of the spin lies in the film, away from the guest.", "At the highest top in cell 1, the program questions the state or energy in HSE06 and DD-PBE0 (gap_may_close)."]}, "run_times": ["further relaxations at one charge, in r²SCAN at the searches' cutoff, in our DFT code, 2 runs (105 atoms): 255 to 302 s each on one H100.", "a stretch of the search for hops, in r²SCAN at the searches' cutoff, in our DFT code, 2 runs (105 atoms): 1,800 to 2,195 s each on one H100.", "single points in r²SCAN, with the search for lower states, in our DFT code, 8 runs (104 to 105 atoms): 358 to 2,440 s each on 8 vCPUs (AMD EPYC 9755).", "single points in r²SCAN, then r²SCAN+rVV10, then PBEsol, with the search for lower states, in our DFT code, 5 runs (105 atoms): 727 to 1,485 s each on 8 vCPUs (AMD EPYC 9755).", "single points in HSE06, then DD-PBE0, with the search for lower states, in our DFT code, 5 runs (105 atoms): 41 to 75 s each on one H100.", "relaxations of the film with the guest taken out, in r²SCAN at the searches' cutoff, in our DFT code, 2 runs (104 atoms): 704 to 1,468 s each on 4 vCPUs (AMD EPYC 9755).", "bands that could complete a lower chain, in r²SCAN at the searches' cutoff, in our DFT code (105 atoms): 113 s on one H100."]}